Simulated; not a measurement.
{"formula": "MnAu2I4", "space_group": "I-42m", "property": "magnetic ground state among collinear orders", "method": {"name": "r²SCAN+U+rVV10 (U = 1.7 eV on Mn)", "program": "dft", "known_error": "On oxides and halides with a U in our tests, it told rightly whether a magnet has a net moment or is an antiferromagnet in 158 of 184, missed measured ordered moments by 0.3 μB on average, and gave an order to 10 of 11 that really have none. Its competing phases and elements may have used any of our builds. Put on one zero, their energies agreed within 0.13 meV per atom in nine of ten, but about one magnetic run in fifty ended in another state."}, "notes": ["The moments are spins alone, and a site's is that within a sphere whose radius is about 0.4 of its atom's shortest bond.", "The values with spin–orbit coupling rest on a further run, with no atom moved and the spins started along c. All the others leave it out.", "In our tests on five chlorides and bromides, the gap in r²SCAN with a U was up to 1.5 eV too narrow.", "With spin–orbit coupling a gap in r²SCAN+U+rVV10 is usually too narrow, so it needn't be nearer the real one than the gap without."], "caution": "Some of these results are doubtful; see the notes after them.", "values": {"magnetic_order": "antiferromagnetic", "kind_of_order_is_decided_in_this_method": true, "net_moment_μB_per_formula_unit": 0.0, "site_moments_μB": {"Mn": [4.51, -4.51]}, "with_spin_orbit": {"sizes_of_spin_moments_μB": {"Mn": 4.51}}, "without_it_on_the_same_k_points": {"sizes_of_spin_moments_μB": {"Mn": 4.51}}, "list_of_orders": [{"order": "the ground state's order (spins opposed in none of the Mn–Mn pairs at 6.38 Å and all at 7.47 Å)", "energy_meV_per_magnetic_atom": -2.8}, {"order": "spins opposed in all of the Mn–Mn pairs at 6.38 Å and half at 7.47 Å", "energy_meV_per_magnetic_atom": -1.4}, {"order": "spins opposed in half of the Mn–Mn pairs at 6.38 Å and half at 7.47 Å", "energy_meV_per_magnetic_atom": -1.4}, {"order": "parallel spins", "energy_meV_per_magnetic_atom": 0}]}, "structure": {"cell": {"a": 6.377, "c": 11.92}, "sites": [["Mn", "2a", 0, 0, 0], ["Au", "4d", 0, 0.5, 0.25], ["I", "8i", 0.2627, 0.2627, 0.114]], "relaxed_in": "r²SCAN+U+rVV10 (U = 1.7 eV on Mn)", "starting_structure": "a calculated one from the Alexandria database"}, "ground_state": {"method": "r²SCAN+U+rVV10", "program": "dft", "energy_above_hull_meV_per_atom": 138}, "notes_on_the_results": {"notes": ["By their coarse meshes of k-points, the list's energies can be several meV off.", "Spins are parallel out to 6.38 Å, and opposed in all of the Mn–Mn pairs at 7.47 Å and in none at 9.02 Å. The spins form alternating (001) layers, 6.0 Å apart. With its spins parallel, the net moment is 5.00 μB per formula unit, which counts the spin outside the spheres too.", "This is the lowest state found from four collinear starts. The list's distances and energies, per Mn, are from rougher runs with fewer k-points, on the structure relaxed from parallel spins. With the full k-points, and relaxed only where that promised a gain, this state lies 2.4 meV per Mn below parallel spins. Relaxing this order promised next to no gain, so its structure is the one to which the parallel start relaxed."]}}